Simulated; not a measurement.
{"formula": "TlMnVCl6", "space_group": "C2", "property": "electric field gradients and quadrupole couplings", "method": {"name": "r²SCAN+U+rVV10 (U = 1.7 eV on Mn and 1 eV on V)", "program": "dft", "known_error": "In our tests on 74 crystals, none a known magnet or with a U, 83 quadrupole couplings lay typically 10% from the measured ones, but small ones can be far off, and in four salts with nearly degenerate d orbitals Fe's Mössbauer splittings were mostly 1.6 to 3 times too large."}, "notes": ["The gradients are for atoms at rest. Vzz is the tensor's principal value of largest size. A coupling is the size of eQVzz/h, for the isotope's tabulated quadrupole moment Q (Stone, IAEA, INDC(NDS)-0833, 2021). A site's number counts its element's sites in the structure's order.", "Spin–orbit coupling is left out, which can move the gradients at and beside Tl. In our tests it moved some heavy elements' by next to nothing, and Bi's in Bi₂Se₃ by over half.", "We haven't compared a gradient at Tl with measurement, so the known error doesn't cover it.", "The gradients are those of the magnetic state, whose order, uneven filling of the orbitals or slight distortion can give a site a gradient or an asymmetry that the structure's symmetry forbids. Where it makes a site's atoms differ, the largest is given. An NQR line leaves out the hyperfine field of that order, which would split it.", "The remaining notes are on the crystal's structure and ground state.", "In our tests on five chlorides and bromides, the gap in r²SCAN with a U was up to 1.5 eV too narrow.", "r²SCAN+U+rVV10 can choose the wrong magnetic order, or give one to a crystal that really has none.", "With a U, an order of the d orbitals can distort a crystal far more than it really does."], "caution": "Some of these results are doubtful; see the notes after them.", "structure": {"cell": {"a": 6.426, "b": 11.11, "c": 6.842, "beta": 90.6}, "sites": [["Tl", "2a", 0, 0, 0], ["Mn", "2b", 0, 0.332, 0.5], ["V", "2b", 0, 0.667, 0.5], ["Cl", "4c", 0.1221, 0.5066, 0.7072], ["Cl", "4c", 0.1755, 0.8079, 0.7052], ["Cl", "4c", 0.1972, 0.1804, 0.7036]], "relaxed_in": "r²SCAN+U+rVV10 (U = 1.7 eV on Mn and 1 eV on V)", "starting_structure": "a calculated one from the Alexandria database"}, "values": {"sites": {"Tl": {"Vzz_1e21_V_per_m2": -5.13, "asymmetry": 0.18}, "Mn": {"Vzz_1e21_V_per_m2": 0.64, "asymmetry": 0.77, "isotope": "55Mn", "quadrupole_coupling_size_MHz": 5.1, "highest_NQR_line_MHz": 1.4}, "V": {"Vzz_1e21_V_per_m2": 6.69, "asymmetry": 0.76, "isotope": "51V", "quadrupole_coupling_size_MHz": 8.41, "highest_NQR_line_MHz": 1.69}, "Cl1": {"Vzz_1e21_V_per_m2": -8.45, "asymmetry": 0.81, "Vzz_axis": "at 88° to its shortest bond (to V)", "isotope": "35Cl", "quadrupole_coupling_size_MHz": 16.7, "highest_NQR_line_MHz": 9.22}, "Cl2": {"Vzz_1e21_V_per_m2": -7.22, "asymmetry": 0.94, "Vzz_axis": "at 87° to its shortest bond (to V)", "isotope": "35Cl", "quadrupole_coupling_size_MHz": 14.3, "highest_NQR_line_MHz": 8.1}, "Cl3": {"Vzz_1e21_V_per_m2": -7.91, "asymmetry": 0.82, "Vzz_axis": "at 89° to its shortest bond (to V)", "isotope": "35Cl", "quadrupole_coupling_size_MHz": 15.6, "highest_NQR_line_MHz": 8.64}}}, "ground_state": {"method": "r²SCAN+U+rVV10", "program": "dft", "energy_above_hull_meV_per_atom": 28, "magnetic_order": "ferromagnetic", "kind_of_order_is_decided_in_this_method": false}, "notes_on_the_results": {"notes": ["By Löwdin's projections, Cl1's p orbital along the axis of Vzz holds 1.94 electrons, and the two across it 1.79 each on average; Cl2's p orbital along the axis of Vzz holds 1.92 electrons, and the two across it 1.79 each on average; Cl3's p orbital along the axis of Vzz holds 1.93 electrons, and the two across it 1.80 each on average. These counts move charge from anions to cations, so they compare only between sites with like neighbours, and to about 0.03 electron. In our tests an imbalance of under 0.2 electron followed the gradient poorly.", "Where the asymmetry is near 1, Vzz's sign and axis say little.", "The remaining notes are on the crystal's structure and ground state.", "The crystal's relaxation began in space group P312 with 9 atoms in the primitive cell, and didn't keep that symmetry.", "The magnetic order is undecided, since the lowest states are too close to rank with confidence.", "The gap depends on the order: in r²SCAN+U+rVV10 and on the same k-points, another state, with opposed spins and no net moment, has a gap that is 0.20 eV wider.", "The electrons with a U may settle in several states, and this is the lowest that a search found in this cell."]}, "run_times": {"this_property": ["r²SCAN+U+rVV10 single point with electric field gradients (9 atoms, 192 k-points, spin-polarised): 83 s on 16 vCPUs (Intel Xeon).", "r²SCAN+U+rVV10 single point (9 atoms, 192 k-points, spin-polarised): 2.2 min on 16 vCPUs (Intel Xeon).", "Together these used 57 vCPU-minutes."]}}